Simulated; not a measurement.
{"formula": "Sr3Ga3Ge2TaO14", "space_group": "P321", "property": "Seebeck coefficient against doping and temperature", "of": {"carriers": "holes"}, "method": {"name": "Boltzmann equation at a constant relaxation time, on HSE06's bands with spin–orbit coupling, as our own script fitted them to its levels and r²SCAN's", "program": "The DFT code and BoltzTraP2 26.3.1"}, "notes": ["BoltzTraP2 interpolated the bands from 60 k-points that symmetry leaves distinct, and misses further points near the edges by about 3 meV.", "Each mass is that of one parabolic band with as many holes and the same conductivity or Seebeck coefficient.", "The values without an axis are for grains of all orientations side by side.", "While one sign of carrier conducts, the coefficient depends on how the relaxation time changes with energy, and not on its length. The second set of values has scattering in proportion to the density of states, which in doped crystals missed measurements by more, nearly always falling short, and sometimes had the wrong sign.", "Doping only moves the Fermi level in the static crystal's bands, which is crude at 10²¹ per cm³. Phonon drag and polarons are left out, and whether the crystal can be so doped or so heated isn't calculated.", "The remaining notes are on the crystal's structure and ground state.", "In a wide-gap oxide of Ti, V, Nb, Ta, Mo or W, the gap in r²SCAN is typically 0 to 15% below the measured edge of absorption, by our tests."], "caution": "Some of these results are doubtful; see the notes after them.", "values": {"net_doping_per_cm3": [1e+18, 1e+19, 1e+20, 1e+21], "seebeck_coefficient_microvolt_per_K": {"300 K": [742, 544, 348, 158], "600 K": [794, 595, 397, 197], "900 K": [822, 624, 425, 225]}, "seebeck_coefficient_with_scattering_by_density_of_states_microvolt_per_K": {"300 K": [632, 435, 245, 107], "600 K": [751, 552, 355, 168], "900 K": [794, 596, 398, 202]}, "seebeck_coefficient_by_axis_microvolt_per_K": {"a": {"300 K": [697, 499, 304, 124], "600 K": [784, 586, 388, 196], "900 K": [837, 639, 441, 247]}, "c": {"300 K": [755, 557, 360, 165], "600 K": [796, 597, 399, 197], "900 K": [818, 620, 422, 221]}}, "conductivity_over_relaxation_time_1e18_per_ohm_m_s": {"300 K": [0.0063, 0.063, 0.62, 5.4], "600 K": [0.004, 0.04, 0.4, 3.7], "900 K": [0.0029, 0.029, 0.28, 2.6]}, "conductivity_over_relaxation_time_by_axis_1e18_per_ohm_m_s": {"a": {"300 K": [0.0021, 0.021, 0.2, 1.4], "600 K": [0.0011, 0.011, 0.11, 0.92], "900 K": [0.00077, 0.0077, 0.076, 0.71]}, "c": {"300 K": [0.015, 0.15, 1.5, 13], "600 K": [0.01, 0.1, 0.99, 9.1], "900 K": [0.007, 0.07, 0.7, 6.5]}}, "fermi_level_below_the_valence_band_top_eV": {"300 K": [-0.15, -0.09, -0.03, 0.04], "600 K": [-0.38, -0.26, -0.14, -0.01], "900 K": [-0.61, -0.44, -0.26, -0.07]}, "conductivity_mass_in_electron_masses": {"300 K": [4.5, 4.5, 4.6, 5.2], "600 K": [7.0, 7.0, 7.0, 7.7], "900 K": [9.8, 9.9, 9.9, 11]}, "seebeck_mass_in_electron_masses": {"300 K": [6.9, 6.9, 6.9, 6.6], "600 K": [5.1, 5.1, 5.1, 4.7], "900 K": [4.2, 4.2, 4.2, 4.0]}, "highest_power_factor_over_relaxation_time_1e10_W_per_m_K2_s": {"300 K": 14, "600 K": 14, "900 K": 13}, "doping_at_that_power_factor_per_cm3": {"300 K": 7e+20, "600 K": 1e+21, "900 K": 1e+21}, "seebeck_coefficient_at_that_power_factor_microvolt_per_K": {"300 K": 183, "600 K": 197, "900 K": 225}, "gap_of_these_bands_eV": 5.36}, "structure": {"cell": {"a": 8.395, "c": 5.118}, "sites": [["Sr", "3e", 0.4248, 0, 0], ["Ga", "3f", 0.7516, 0, 0.5], ["Ge", "2d", "1/3", "2/3", 0.4688], ["Ta", "1a", 0, 0, 0], ["O", "2d", "1/3", "2/3", 0.8038], ["O", "6g", 0.0905, 0.2183, 0.7674], ["O", "6g", 0.1589, 0.6951, 0.3204]], "relaxed_in": "r²SCAN", "starting_structure": "a calculated one from the Materials Cloud three-dimensional crystals database, as copied in the data set Massive Atomic Diversity"}, "ground_state": {"method": "r²SCAN", "program": "dft", "energy_above_hull_meV_per_atom": 0, "magnetic_order": "none"}, "notes_on_the_results": {"notes": ["The bands are r²SCAN's, corrected by a fit to HSE06's own levels at 36 k-points. Near the edges the fit misses a point that is left out of it by about 2 meV, on average.", "The bands have a gap of 5.36 eV, against a gap of 4.27 eV in r²SCAN with spin–orbit coupling.", "Within 0.3 eV of their top, the valence bands have maxima at a point near k = (0, 0, 0.33) (2 valleys, in one spin–orbit branch), at a point near k = (0, 0, 0.33) (2 valleys, in one spin–orbit branch, 0.02 eV lower), at M (one valley, 0.05 eV lower), at A (one valley, in one spin–orbit branch, 0.10 eV lower) and further off at other points. Here k is in the reciprocal axes of the conventional cell. Valleys with a barrier of under 15 meV between them count as one. Where the coupling parts the spins, a valley that is named for a point may lie beside it.", "The highest power factor is sought among the dopings of 10¹⁷ to 10²¹ per cm³ that give the coefficient the carriers' own sign, and leave the Fermi level within 0.5 eV of the gap. At 600 and 900 K it is still rising at one of those limits."], "on_the_method": {"known_error": "In our only tests with gaps over 1 eV in r²SCAN, on three oxides and TiCoSb, whose gaps reach 2.2 eV, it fell short of all 14 measured coefficients, typically by a third."}}, "run_times": {"this_property": ["r²SCAN+SOC single point with band energies, 4 runs (23 atoms, 36 k-points): from 30 s (bands at 6 k-points) to 81 s (bands at 57 k-points) on 16 vCPUs (AMD EPYC), summing to 3.6 min.", "Gaussian-process model of a hybrid's correction to the bands, 3 runs: 1 to 3 s each on 4 vCPUs, summing to 6 s.", "HSE06+SOC single point with band energies, 4 runs (23 atoms, 16 k-points, light settings): from 3.0 min (bands at 6 k-points) to 4.4 min (bands at 9 k-points) on 32 vCPUs (AMD EPYC), summing to 15 min.", "BoltzTraP2, band interpolation and Boltzmann transport (23 atoms, 38 bands, 60 irreducible k-points): 9 s on 4 vCPUs (Intel Xeon).", "BoltzTraP2, band interpolation and search for valleys (23 atoms, 38 bands, 60 irreducible k-points): 2 s on 4 vCPUs (Intel Xeon).", "Together these used 8.9 vCPU-hours."]}}